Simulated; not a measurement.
{"formula": "RbSrHgBi", "space_group": "F-43m", "property": "Bader charges", "method": {"name": "r²SCAN+rVV10, with Bader's analysis of the density", "program": "our DFT code", "known_error": "In our tests on over 100 crystals, our DFT code's and VASP's mean charges of an element differed by 0.01 e in the median, and by about 0.3 e at most, in perchlorates, where our DFT code's match a calculation with all the electrons."}, "notes": ["A Bader charge is not an oxidation state: in a salt it's usually smaller, and in an alloy it also counts how the atoms share the space.", "Our own script averages the atoms' charges, and gives any maximum of the density on a bond between two like atoms of a non-metal or metalloid to those atoms.", "The values leave out spin–orbit coupling.", "The remaining notes are on the crystal's structure and ground state.", "The ground state's two gaps alone don't show whether spin–orbit coupling has inverted the bands.", "Without spin–orbit coupling, the gap in r²SCAN+rVV10 of a compound of Pb, Bi or Po can be far wider than the real one, as it is in PbTe and Bi₂Te₃.", "With spin–orbit coupling a gap in r²SCAN+rVV10 is usually too narrow, unless the bands are inverted, so it needn't be nearer the real one than the gap without."], "structure": {"cell": {"a": 8.271}, "sites": [["Rb", "4a", 0, 0, 0], ["Sr", "4b", 0.5, 0.5, 0.5], ["Hg", "4c", 0.25, 0.25, 0.25], ["Bi", "4d", 0.75, 0.75, 0.75]], "relaxed_in": "r²SCAN+rVV10", "starting_structure": "a calculated one from the Alexandria database"}, "values": {"mean_charges_e": {"Rb": 0.67, "Sr": 1.39, "Hg": -0.5, "Bi": -1.56}, "mean_basin_volumes_Å3": {"Rb": 25.7, "Sr": 23.0, "Hg": 38.8, "Bi": 53.9}}, "ground_state": {"method": "r²SCAN+rVV10", "program": "our DFT code", "energy_above_hull_meV_per_atom": 37, "magnetic_order": "none"}, "run_times": {"this_property": ["Our DFT code, r²SCAN+rVV10 single point with Bader charges (4 atoms, 7×7×7 k-mesh): 16 s on 4 vCPUs (Intel Xeon)."]}}